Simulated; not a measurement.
{"formula": "SrBiO2Br", "space_group": "Cmcm", "property": "surface energy and band edges", "of": {"face": "(0 1 0)", "termination": "Br, with Sr at 1.83 Å beneath it as cut"}, "method": {"name": "r²SCAN on a slab, with HSE06 for the band edges that are marked so", "program": "dft", "known_error": "In our tests on ten faces, ionisation energies were on average 0.4 eV off in HSE06 and 0.8 in r²SCAN, and up to 1.1 and 1.7 too low (MgO), and seven faces' affinities 0.3 and 0.4 eV off on average, and up to 0.9 and 1.2; the surface energy is untested."}, "notes": ["The cut parts a slightly buckled plane of atoms, and a face that ends in the whole plane can have very different values.", "The cut breaks 12.2 Sr–Br (3.51 Å) bonds per nm², for the two new faces together.", "The slab is bare and stoichiometric. A learned potential (PET-OMat) chose its cut and starting positions, from which r²SCAN relaxed it, with its middle held. A reconstruction may have been missed.", "The remaining notes are on the crystal's structure and ground state.", "With spin–orbit coupling a gap in r²SCAN is usually too narrow, so it needn't be nearer the real one than the gap without."], "structure": {"cell": {"a": 5.8, "b": 12.925, "c": 5.674}, "sites": [["Sr", "4c", 0, 0.1029, 0.25], ["Bi", "4c", 0, 0.4217, 0.25], ["O", "8e", 0.268, 0, 0], ["Br", "4c", 0, 0.7555, 0.25]], "relaxed_in": "r²SCAN", "starting_structure": "a measured one from the Crystallography Open Database", "slab": {"atoms": 30, "thickness_A": 19.4, "surface_cell": {"a": 5.67, "b": 5.8, "gamma": 90.0}}}, "values": {"surface_energy_J_per_m2": 0.32, "ionisation_energy_eV": 6.44, "electron_affinity_eV": 2.78, "ionisation_energy_hse06_eV": 6.88, "electron_affinity_hse06_eV": 2.63, "gap_at_face_eV": 3.67, "tensile_surface_stress_averaged_over_directions_N_per_m": -0.2, "outer_atoms_move_out_from_slab_middle_A": {"Br": -0.28}}, "ground_state": {"method": "r²SCAN", "program": "dft", "energy_above_hull_meV_per_atom": 0, "magnetic_order": "none"}, "notes_on_the_results": {"notes": ["The values leave out spin–orbit coupling, which takes the crystal's gap from 3.67 to 3.44 eV, and can move both band edges.", "The remaining notes are on the crystal's structure and ground state.", "Without spin–orbit coupling, a wide gap in r²SCAN of an oxide of Bi is typically within about 10% of the measured edge of absorption."]}, "run_times": {"this_property": ["The learned potential PET-OMat, first guess at the structure, which DFT may not use (10 atoms): 11 s on 4 vCPUs (AMD EPYC).", "The learned potential PET-OMat, screening and relaxations of candidate slabs, 3 runs (at most 128 atoms): from 35 s (1 face) to 4.0 min (13 faces) on 16 vCPUs, summing to 6.4 min.", "r²SCAN relaxation in a fixed cell, 6 runs (cell with vacuum): from 11 s (20 atoms, 9 k-points, 5 steps) to 62 s (90 atoms, 4 k-points, 7 steps) on 16 vCPUs (AMD EPYC), summing to 2.8 min.", "r²SCAN single point, 9 runs: from 12 s (20 atoms, 9 k-points, cell with vacuum) to 55 s (30 atoms, 8 k-points, cell with vacuum) on 4 vCPUs (Intel Xeon), summing to 4.1 min.", "r²SCAN single point, 3 runs (cell with vacuum): from 26 s (50 atoms, 8 k-points) to 43 s (90 atoms, 6 k-points) on 16 vCPUs (AMD EPYC), summing to 97 s.", "r²SCAN single point with band energies, 3 runs (cell with vacuum): from 31 s (30 atoms, 16 k-points, bands at 28 k-points) to 1.8 min (90 atoms, 6 k-points, bands at 14 k-points) on 16 vCPUs (AMD EPYC), summing to 3.1 min.", "r²SCAN single point with band energies (10 atoms, 36 k-points, bands at 1 k-point): 11 s on 4 vCPUs (Intel Xeon).", "HSE06 single point with band energies (10 atoms, 36 k-points, bands at 2 k-points): 13 s on 16 vCPUs (AMD EPYC).", "HSE06 single point, 3 runs (cell with vacuum): from 21 s (20 atoms, 9 k-points) to 64 s (60 atoms, 2 k-points) on 16 vCPUs (AMD EPYC), summing to 2.2 min.", "Together these used 4.7 vCPU-hours.", "These runs were for 3 cuts of its faces together."]}}